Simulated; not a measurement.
{"formula": "W3CoB4", "space_group": "Pmm2", "property": "plasma frequency and Fermi velocity", "method": {"name": "r²SCAN", "program": "The DFT code and BoltzTraP2 26.3.1", "known_error": "In our tests on 28 metals, its plasma frequencies missed the measured ones by 13% in the median and were mostly too high, most of all in the magnets Fe and FeSn, at 1.7 and 2.6 times the measured."}, "notes": ["BoltzTraP2 interpolated the bands from 448 irreducible k-points. The sums over the Fermi surface are at 300 K, without spin–orbit coupling. The plasma frequency is Drude's, unscreened. All electrons are taken to have one mean free path λ, which isn't calculated. Correlations that make electrons heavier are left out.", "The remaining notes are on the crystal's structure and ground state.", "r²SCAN puts the magnetic metals Cr, Fe and Co too low in energy beside many of their compounds, so one that has been made can seem unstable, most of all where that element is among its competing phases."], "structure": {"cell": {"a": 3.063, "b": 3.122, "c": 8.176}, "sites": [["W", "1a", 0, 0, 0], ["W", "1b", 0, 0.5, 0.4861], ["W", "1c", 0.5, 0, 0.6996], ["Co", "1d", 0.5, 0.5, 0.2189], ["B", "1a", 0, 0, 0.2717], ["B", "1b", 0, 0.5, 0.7915], ["B", "1c", 0.5, 0, 0.3919], ["B", "1d", 0.5, 0.5, 0.9225]], "relaxed_in": "r²SCAN", "starting_structure": "a guess, made by putting other elements into another crystal's structure, and relaxing or resizing it with learned potentials"}, "values": {"plasma_frequency_eV": 4.11, "rms_fermi_velocity_1e5_m_per_s": 4.24, "resistivity_times_mean_free_path_1e-16_ohm_m2": 13.2, "lowest_plasma_frequency_eV": 2.97, "highest_plasma_frequency_eV": 5.36, "resistivity_times_mean_free_path_along_best_axis_1e-16_ohm_m2": 7.87, "resistivity_times_mean_free_path_along_worst_axis_1e-16_ohm_m2": 23.5}, "ground_state": {"method": "r²SCAN", "program": "dft", "energy_above_hull_meV_per_atom": 85, "magnetic_order": "none"}, "notes_on_the_results": {"notes": ["The plasma frequency is 5.36 eV along a, 3.64 along b and 2.97 along c, with a root mean square of 4.11. On their own k-mesh, these sums have 0.35 states per eV and atom at the Fermi level.", "The resistivity times λ is 7.87 × 10⁻¹⁶ Ω m² along a, 17.5 along b and 23.5 along c, with a harmonic mean of 13.2."]}, "run_times": {"this_property": ["r²SCAN single point with band energies (8 atoms, 616 k-points, bands at 168 k-points): 30 s on 4 vCPUs (Intel Xeon).", "r²SCAN single point with band energies, 2 runs (8 atoms, 616 k-points): 10 s (bands at 448 k-points) and 13 s (bands at 320 k-points) on 16 vCPUs.", "BoltzTraP2, band interpolation and Boltzmann transport, 2 runs (8 atoms, 4 bands): 4 s (168 irreducible k-points) and 4 s (448 irreducible k-points) on 4 vCPUs (Intel Xeon).", "Together these used 8.7 vCPU-minutes."]}}